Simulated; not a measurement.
{"formula": "TiIr4Ga3", "space_group": "Pmma", "property": "Bader charges", "method": {"name": "r²SCAN, with Bader's analysis of the density", "program": "our DFT code", "known_error": "In our tests on over 100 crystals, our DFT code's and VASP's mean charges of an element differed by 0.01 e in the median, and by about 0.3 e at most, in perchlorates, where our DFT code's match a calculation with all the electrons."}, "notes": ["Sites are numbered by element in the order of the structure's list, and are given only where an element's atoms differ by 0.05 e or more.", "A Bader charge is not an oxidation state: in a salt it's usually smaller, and in an alloy it also counts how the atoms share the space.", "Our own script averages the atoms' charges, and gives any maximum of the density on a bond between two like atoms of a non-metal or metalloid to those atoms.", "Electrons between the atoms, as in an electride, count as an atom's unless the density has a maximum there.", "The values leave out spin–orbit coupling."], "caution": "The crystal's structure or ground state is in some doubt; see the notes after the results.", "structure": {"cell": {"a": 8.758, "b": 5.835, "c": 4.422}, "sites": [["Ti", "2a", 0, 0, 0], ["Ir", "4h", 0, 0.2526, 0.5], ["Ir", "4k", 0.25, 0.2545, 0.0571], ["Ga", "2b", 0, 0.5, 0], ["Ga", "2e", 0.25, 0, 0.5511], ["Ga", "2f", 0.25, 0.5, 0.5485]], "relaxed_in": "r²SCAN", "starting_structure": "a calculated one from the Alexandria database"}, "values": {"mean_charges_e": {"Ti": 1.59, "Ir": -0.99, "Ga": 0.79}, "charges_of_unlike_sites_e": {"Ga1": 0.74, "Ga2": 0.79, "Ga3": 0.85}, "mean_basin_volumes_Å3": {"Ti": 8.5, "Ir": 18.5, "Ga": 10.2}}, "ground_state": {"method": "r²SCAN", "program": "our DFT code", "energy_above_hull_meV_per_atom": 55, "magnetic_order": "none"}, "notes_on_the_results": {"notes": ["The remaining notes are on the crystal's structure and ground state.", "Started from a learned potential's guess instead, DFT relaxes the crystal into another form, with space group P4/mmm and 14.10 Å³ per atom, which is 24 meV per atom lower, and which the energy above the hull doesn't count."]}, "run_times": {"this_property": ["Our DFT code, r²SCAN single point with Bader charges (16 atoms, 384 k-points): 27 s on 16 vCPUs (Intel Xeon)."]}}